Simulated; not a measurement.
{"formula": "Ba3Cr2TaO9", "space_group": "Ama2", "property": "magnetic ground state among collinear orders", "method": {"name": "r²SCAN+U (U = 1 eV on Cr)", "program": "dft", "known_error": "On oxides and halides with a U in our tests, it told rightly whether a magnet has a net moment or is an antiferromagnet in 158 of 184, missed measured ordered moments by 0.3 μB on average, and gave an order to 10 of 11 that really have none. Its competing phases and elements may have used one too. Put on one zero, their energies agreed within 0.13 meV per atom in nine of ten, but about one magnetic run in fifty ended in another state."}, "notes": ["The moments are spins alone, and a site's is that within a sphere whose radius is about 0.4 of its atom's shortest bond.", "A label such as O2 counts that element's sites, in the structure's order.", "The values with spin–orbit coupling rest on a further run, with no atom moved and the spins started along c. All the others leave it out.", "The crystal's structure is within 0.1 Å of space group P6_3/mmc.", "With a U, an order of the d orbitals can distort a crystal far more than it really does."], "caution": "Some of these results are doubtful; see the notes after them.", "structure": {"cell": {"a": 14.053, "b": 9.918, "c": 5.709}, "sites": [["Ba", "4b", 0.25, 0.0013, 0], ["Ba", "8c", 0.0973, 0.1668, 0.4973], ["Cr", "8c", 0.1584, 0.3341, 0.9995], ["Ta", "4a", 0, 0, 0.9986], ["O", "4b", 0.25, 0.2592, 0.2201], ["O", "4b", 0.25, 0.2621, 0.7822], ["O", "4b", 0.25, 0.4814, 0.997], ["O", "8c", 0.0808, 0.1648, 0.9961], ["O", "8c", 0.0807, 0.4169, 0.2464], ["O", "8c", 0.0808, 0.4177, 0.7435]], "relaxed_in": "r²SCAN+U (U = 1 eV on Cr)", "starting_structure": "a guess, made by putting other elements into another crystal's structure, and relaxing or resizing it with learned potentials"}, "values": {"magnetic_order": "antiferromagnetic", "kind_of_order_is_decided_in_this_method": true, "net_moment_μB_per_formula_unit": 0.0, "site_moments_μB": {"Cr": [2.09, -2.09], "O2": [0.12, -0.12], "O3": [0.04, -0.04]}, "with_spin_orbit": {"sizes_of_spin_moments_μB": {"Cr": 2.09}}, "without_it_on_the_same_k_points": {"sizes_of_spin_moments_μB": {"Cr": 2.09}}, "list_of_orders": [{"order": "the ground state's order (spins opposed in none of the Cr–Cr pairs at 2.57 Å and all at 5.54 Å)", "energy_meV_per_magnetic_atom": -2.1}, {"order": "spins opposed in none of the Cr–Cr pairs at 2.57 Å and 2/3 at 5.54 Å", "energy_meV_per_magnetic_atom": -1.1}, {"order": "spins opposed in none of the Cr–Cr pairs at 2.57 Å and 1/3 at 5.54 Å", "energy_meV_per_magnetic_atom": -0.2}, {"order": "parallel spins", "energy_meV_per_magnetic_atom": 0}, {"order": "spins opposed in all of the Cr–Cr pairs at 2.57 Å and 2/3 at 5.54 Å", "energy_meV_per_magnetic_atom": 70}]}, "ground_state": {"method": "r²SCAN+U", "program": "dft", "energy_above_hull_meV_per_atom": 13}, "notes_on_the_results": {"notes": ["By their coarse meshes of k-points, the list's energies can be several meV off.", "The crystal's relaxation began in space group P6_3/mmc with 30 atoms in the primitive cell, and didn't keep that symmetry.", "Spins are parallel out to 2.57 Å, and opposed in all of the Cr–Cr pairs at 5.54 Å and in none at 5.72 Å. The spins form alternating (010) layers, 1.7 to 3.3 Å apart. In the usual hexagonal axes of the undistorted crystal, they are (100) layers.", "This is the lowest state found from 13 collinear starts. The list's distances and energies, per Cr, are from rougher runs with fewer k-points, on the structure relaxed from parallel spins. With the two compared states relaxed and with the full k-points, this state lies 2.2 meV per Cr below parallel spins. The list leaves out further states, from +42 up.", "The electrons with a U may settle in several states, and this is the lowest that a search found in this cell. The orbitals with a U have less symmetry than the starting structure, and the atoms were free to follow.", "In our tests on oxides of tetravalent or pentavalent Cr, so narrow a gap in r²SCAN with a U was typically a quarter of HSE06's. So it may be several times too narrow, though the only one that we could set against measurement was too wide."]}}